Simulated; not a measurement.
{"title": "Selective deposition: Mo(CO)₆ [hexacarbonylmolybdenum] on a layer of the inhibitor Si(nPr)(OMe)₃ [trimethoxy(propyl)silane] on amorphous SiO₂ with 4.1 OH per nm²", "layer": {"each_molecule_binds_by": "Si(nPr)(OMe)₃ + H* → SiC₅H₁₃O₂* + CH₄O", "molecules_in_the_full_cell": 4, "molecules_per_nm2": 2.8, "note": "The layer is taken as given here, whether or not it would form and last at a process's temperature."}, "notation": "A star marks what is bound to the surface, and an inhibitor's group is written as its formula in square brackets.", "series": [{"series": "Selective deposition: Mo(CO)₆ [hexacarbonylmolybdenum] on a layer of Si(nPr)(OMe)₃ [trimethoxy(propyl)silane] on each surface", "what_changes": "the surface"}, {"series": "Selective deposition: each precursor on a layer of Si(nPr)(OMe)₃ [trimethoxy(propyl)silane] on amorphous SiO₂ with 4.1 OH per nm²", "what_changes": "the precursor"}, {"series": "Selective deposition: Mo(CO)₆ [hexacarbonylmolybdenum] on a layer of each inhibitor on amorphous SiO₂ with 4.1 OH per nm²", "what_changes": "the inhibitor"}], "method": {"slab": "The slab was cut from a glass that the learned potential PET-MAD-S 1.6 quenched from the melt, and that r²SCAN+rVV10 relaxed to zero stress. Its lower part is held, and the cut bonds there are capped with H or OH. That potential chose which silanols to condense, and annealed the top, and r²SCAN+rVV10 then chose among several forms. Learned potentials proposed the layer's packing. For this record DFT relaxed all but the 34 held atoms of the slab's 181 (Si₃₃C₂₀H₆₀O₆₈), in a periodic cell of 12.05 by 12.04 Å at 91° (1.45 nm²) that is 35 Å high. Those atoms and that height are the full layer's.", "dft": "Plane-wave PAW DFT, with a cutoff of 540 eV (around which the plane waves fade out), the Γ point alone, Gaussian smearing of 0.01 eV and a dipole correction. Each gas is one molecule in a box, at the same cutoff. Structures were converged on r²SCAN+rVV10's own forces, to 0.05 eV/Å, or at worst 0.1, unless a doubt says otherwise, by our optimiser, in which a learned potential only chooses the next point. Each energy is then a single point with a search for lower electronic states, magnetic ones included. The values in HSE06-D3(BJ), optB88-vdW, rev-vdW-DF2 and ωB97M-V are such single points on r²SCAN+rVV10's structures, and not those methods' own minima or saddles.", "search": "The structures were proposed by the potential PET-MAD (PET-MAD-S 1.6, learned from r²SCAN without spin), with D3(BJ) added. For binding, the whole precursor was dropped on the layer from up to 30 starts, and the lowest were briefly annealed with the layer. A reaction's own start counts as bound too, unless the potential's way in to it has a hump that would hinder it. A lower start behind such a hump is noted, or listed as a reaction if it binds by over 1.8 eV. Each search's energies count from the lowest, in DFT, of a few forms of the layer alone, among them any lower one that it had itself made. These reactions were searched, unless a note says otherwise: the sort that is fastest on the clean face and up to two others, at the roomiest places that the layer leaves, and the likeliest of a few sorts of attack on the inhibitor. For each, the precursor was lowered into the layer from up to 30 starts, held with its bonds half made, and annealed. The lowest structures were climbed to saddles, or scanned along those bonds. Where the top was low, the precursor was also drawn back out by stages, to look for a higher point on its way in. DFT then converged the best path's top and its products, but didn't follow the path between them. A saddle has a negative curvature in DFT along the reacting bonds, and may have soft unstable motions besides. Where none was reached, the top is a structure that springs held, without the springs' energy, which can lie above or below the true saddle. Where the way in has a top too, the values are for the one whose free energy at 500 K is estimated to be higher, and each rate takes whichever is higher by its own method and temperature. A second learned potential also annealed some of the best structures, and its structure is used where DFT found that clearly lower. A lower pose or path, or another reaction altogether, may exist.", "states": "All of these are r²SCAN+rVV10's, unless a key names another method. An atom's number is its place in the cell, and a bonded neighbour is any atom within about 1.3 times the sum of the covalent radii, which at a saddle can be a mere contact. Energies count from the surface before the step, with any arriving gas far away. A slab's gap and edges are those of the whole thin slab at its k-points, surface states and underside included, so they aren't the material's own. The dipole is the whole cell's, and is positive where its positive end is on top. The room above a site is the mean distance to the inhibitors' nearest heavy atom from points 1.5, 3 and 4.5 Å above it, each counted up to 6 Å. Positions are those of the precursor and the atoms that hold it, with the vacuum along +z.", "rates": "Rates are by transition-state theory, from each named method's energies on r²SCAN+rVV10's structures, with a value for each temperature. The spread is the range of the methods' logarithms. rev-vdW-DF2 and optB88-vdW are close kin, so their agreement shows little. Gases are ideal, with their translation, rigid rotation, symmetry number and spin. Calculated vibrations are r²SCAN+rVV10's harmonic ones, of the whole molecule and of the surface's light atoms that it engages. A small imaginary one counts as real, and any under 50 cm⁻¹ is raised to that. Estimated vibrations come from a rule of ours, which turns a gas's rigid motions into soft vibrations and is fitted to calculated ones, so their prefactors are only typical ones. On 919 calculated states, most of them outside that fit, it misses the free energy's thermal part by 12% on average (about 13-fold in a rate at 280 °C), and by far more with bulky ligands, so it's shifted to match a like calculated state where there is one. For a bulky precursor that is bonded or reacting on an insulator's layer, that shift instead comes from fits of ours to how tightly its structure is held, made on about 4,000 calculated states. With each face left out in turn, they miss those states' thermal part by 5% on average (about threefold in a rate at 250 °C). They're less sure in the most crowded states, and at a top that is no saddle. Every site is taken to cover 0.2 nm², to match the calculated one, to ignore its neighbours and to trap each molecule that strikes it while it's empty. Desorption follows from that by detailed balance. “At once” marks a constant over kT/h, about 10¹³ s⁻¹, where this theory fails and no spread is given. A reaction's rate is how fast an unreacted site is converted for good, if that were its only reaction. A product can fall back until its by-product leaves, or until a further step uses it up, which is assumed to take a second. Only the time that a site spends unreacted is counted, so a rate can exceed that step's. The rate includes the wait for a molecule, so it can't exceed the collisions, and methods that all reach that limit may still differ on the barrier. Tunnelling, other conformers and a weakly bound molecule's free gliding are left out, so the spread isn't the whole error. These are single steps on an ideal face, and not rates of growth."}, "known_errors": ["This method's transition states missed our check against measurements: r²SCAN+rVV10 put 18 of 19, mostly of small molecules on silicon and metals, lower against the gas than experiments do, and was off by 0.38 eV on average (76% of their mean size, or 3.7 decades in a rate at 250 °C), and rev-vdW-DF2 by 0.30 eV (59%). A second check judged r²SCAN+rVV10's mean errors by pass marks that we fixed beforehand. Its measurements are mostly of small molecules, and its desorptions mostly of weakly bound ones, near 200 K. The 55 free-energy barriers to desorption from metals were 22% off, mostly too high, which passes, but is no better than guessing one value for all (rev-vdW-DF2 was 30% off, mostly too low, and misses). Without Au and Ag r²SCAN+rVV10's error is 32%, which would miss. The 31 on bare oxides and graphite were 18% off, which passes (rev-vdW-DF2 was 29% off, and misses). The 20 prefactors of desorption were 1.5 decades off, mostly too high, which only just passes, but is no better than guessing one value for all. The 16 free-energy barriers to a first reaction on metals were 26% off, mostly too low, which misses (rev-vdW-DF2 was 26% off, mostly too low, and misses). The 14 free-energy barriers to a layer's decomposition on metals were 51% off, mostly too high, which misses, and is no better than guessing one value for all (rev-vdW-DF2 was 50% off, and misses). The worst was four times too high, in a perfect layer that left its fragments no free site, and 3 more layers gave no value. The 10 chances that a precursor reacts at a collision were 4.2 decades off, too high in 8, which misses, and is no better than guessing one value for all (rev-vdW-DF2 was 4.0 decades off, too high in 8, and misses). About half of those references are our estimates from the dose that saturates a face, whereas the calculation is for its best site. The 12 chances that H₂ or CH₄ reacts at a collision with a metal were 1.6 decades off, too high in 12, which passes (rev-vdW-DF2 was 1.0 decades off, too high in 10, and passes). The 43 full layers' densities were 27% off, which misses. On metals the outcome was right for 42 of 43 molecules that react on heating, and 18 of 27 that leave whole, which misses. Another 5 of its slowest cases hadn't ended. No rate was checked for a precursor of Mo, Ru or Hf, on a native oxide, or for any precursor on a layer.", "The layer is one packing in a small periodic cell, on an ideal slab, and a missing molecule repeats in every cell. A real layer has a range of gaps, and boundaries and dirt, and can spread aside to make room. A co-reactant can also change it, as by hydrolysing a silane's remaining ligands. So these numbers don't say whether a real film grows. No barrier in a layer has been checked against a measurement.", "Forty cases on layers were searched again, from another seed and with twice the effort. In r²SCAN+rVV10, 76 bound states moved by 0.06 eV on average (5% of the binding), and three were lower by 0.2 to 0.9 eV. 126 reactions' tops moved by 0.15 eV (13% of their mean distance from the gas's level): 12 were lower by 0.2 to 1.3 eV, and 14 higher by 0.2 to 1.0. So the fastest rate at 250 °C moved over a hundredfold on 17 of 75 faces. Both searches share their potentials and their rules for sites, and can miss the same path.", "Outside the rates, energies are electronic ones, extrapolated to no smearing, with no zero-point, thermal or entropy terms and no spin–orbit coupling. They hold for this slab and coverage, and the slab's size wasn't varied for this case.", "These are calculated steps on ideal slabs, and no forecast of whether or where a film grows, even where the methods agree. A rule that we built on such steps called 22 of 50 published cases of selective deposition rightly (44%), where always saying “no selectivity” gets 25.", "The SiO₂ slab isn't in its lowest form. The values here count from the slab as it was prepared, unless they say otherwise."], "doubts": ["This is one patch of 1.5 nm² of one glass, whose sites differ from each other and from other patches'. It has strained small rings, and hollows about 5 Å deep."], "on_the_full_layer": {"doubts": ["Some of these results are doubtful; see the notes after them."], "the_layer_alone": {"room_above_the_roomiest_site_Å": 2.5, "gap_eV": {"r²SCAN+rVV10": 5.31, "HSE06-D3(BJ)": 6.31}, "band_edges_from_the_vacuum_eV": {"r²SCAN+rVV10": {"highest_filled": -6.47, "lowest_empty": -1.16}, "HSE06-D3(BJ)": {"highest_filled": -7.2, "lowest_empty": -0.89}}, "dipole_e_Å": 0.1}, "binding": {"value": {"quantity": "adsorption energy of the whole precursor, which is negative where it binds", "eV": {"r²SCAN+rVV10": -0.47, "HSE06-D3(BJ)": -0.52, "optB88-vdW": -0.65, "rev-vdW-DF2": -0.45, "ωB97M-V": -0.48}, "agreement": "The slab's 5 methods with dispersion agree on the sign, and span 0.20 eV, or 43% of r²SCAN+rVV10's value."}, "held_by": "no bond or hydrogen bond, going by distances", "shortest_distances_Å": {"its O to an inhibitor's H": 2.47}, "height_of_its_Mo_above_the_undisturbed_layer's_highest_heavy_atom_Å": 2.2, "bader_charge_of_the_bound_molecule_e": -0.02}, "reactions": [{"sort": "loss of its CO to the gas", "equation": "Mo(CO)₆ → Mo(CO)₅* + CO"}, {"sort": "an attack at a lone pair of the inhibitor's O", "equation": "[C₅H₁₃O₂Si]* + Mo(CO)₆ → [C₅H₁₃O₂Si]Mo(CO)₅* + CO", "outcome": "DFT converged a saddle, which in the learned potential leads from the whole precursor to the products. On the way in between the inhibitors, the potential found no hump that lay above both its own top of the reaction and a level 1.1 eV under the gas.", "doubts": ["Its by-product was started where a simple model of dispersion holds it well, so it may bind more strongly elsewhere on the surface."], "values": [{"quantity": "energy of the saddle, from the layer and the gas apart", "eV": {"r²SCAN+rVV10": 1.09, "HSE06-D3(BJ)": 1.17, "optB88-vdW": 0.95, "rev-vdW-DF2": 1.27, "ωB97M-V": 0.95}, "agreement": "The slab's 5 methods with dispersion agree on the sign, and span 0.32 eV, or 29% of r²SCAN+rVV10's value."}, {"quantity": "barrier, from the bound precursor to the saddle", "eV": {"r²SCAN+rVV10": 1.56, "HSE06-D3(BJ)": 1.69, "optB88-vdW": 1.6, "rev-vdW-DF2": 1.72, "ωB97M-V": 1.43}, "agreement": "The slab's 5 methods with dispersion span 0.29 eV, or 19% of r²SCAN+rVV10's value."}, {"quantity": "reaction energy with all the products on the surface, from the layer and the gas apart", "eV": {"r²SCAN+rVV10": 0.66, "HSE06-D3(BJ)": 0.69, "optB88-vdW": 0.5, "rev-vdW-DF2": 0.83, "ωB97M-V": 0.45}, "agreement": "The slab's 5 methods with dispersion agree on the sign, and span 0.38 eV, or 58% of r²SCAN+rVV10's value."}, {"quantity": "reaction energy with its last product in the gas, from the layer and the gas apart", "eV": {"r²SCAN+rVV10": 0.8, "HSE06-D3(BJ)": 0.84, "optB88-vdW": 0.71, "rev-vdW-DF2": 0.96, "ωB97M-V": 0.6}, "agreement": "The slab's 5 methods with dispersion agree on the sign, and span 0.36 eV, or 45% of r²SCAN+rVV10's value."}], "states": [{"state": "the reaction's top", "energy_eV": 1.09, "lengths_Å": {"Mo182–O178": 2.97, "Mo182–C183": 3.04}, "height_of_its_Mo_above_the_undisturbed_layer's_highest_heavy_atom_Å": 1.1, "bonded_neighbours_Å": {"O178": "C177 1.44, Si161 1.65", "Mo182": "C193 1.93, C187 2.04, C191 2.05, C185 2.05, C189 2.05", "C183": "O184 1.13"}, "bader_charges_e": {"O178": -1.42, "Mo182": 1.42, "C183": 1.16}, "gap_eV": {"r²SCAN+rVV10": 2.62, "HSE06-D3(BJ)": 3.34}, "dipole_e_Å": -0.98}, {"state": "the products on the surface", "energy_eV": 0.66, "lengths_Å": {"Mo182–O178": 2.4, "Mo182–C183": 6.23}, "height_of_its_Mo_above_the_undisturbed_layer's_highest_heavy_atom_Å": 0.7, "bonded_neighbours_Å": {"O178": "C177 1.45, Si161 1.67, Mo182 2.40", "Mo182": "C193 1.95, C191 2.04, C187 2.04, C189 2.04, C185 2.05, O178 2.40", "C183": "O184 1.13"}, "bader_charges_e": {"O178": -1.41, "Mo182": 1.45, "C183": 1.22}, "gap_eV": {"r²SCAN+rVV10": 2.9, "HSE06-D3(BJ)": 3.62}, "dipole_e_Å": -1.16}, {"state": "the surface without what leaves", "energy_eV": 0.8, "lengths_Å": {"Mo182–O178": 2.4}, "height_of_its_Mo_above_the_undisturbed_layer's_highest_heavy_atom_Å": 0.7, "bonded_neighbours_Å": {"O178": "C177 1.45, Si161 1.67, Mo182 2.40", "Mo182": "C193 1.95, C191 2.04, C187 2.04, C189 2.05, C185 2.05, O178 2.40"}, "bader_charges_e": {"O178": -1.41, "Mo182": 1.45}, "gap_eV": {"r²SCAN+rVV10": 2.9, "HSE06-D3(BJ)": 3.62}, "dipole_e_Å": -1.15}], "positions_Å": {"the reaction's top": "Si161 11.74 5.44 17.78; C177 9.84 3.60 17.61; O178 10.88 4.18 18.41; Mo182 10.89 4.21 21.38; C183 8.23 3.26 20.27; O184 7.35 2.80 20.81; C185 11.62 6.11 21.14; O186 12.07 7.16 21.19; C187 12.70 3.44 20.84; O188 13.75 3.02 20.67; C189 9.21 5.09 22.15; O190 8.33 5.62 22.66; C191 10.34 2.31 21.91; O192 10.11 1.26 22.30; C193 11.61 4.34 23.17; O194 12.04 4.41 24.23"}}], "rates": {"celsius": [150, 250, 350], "gas_pressure_Pa": 10, "log10_collisions_with_a_site_per_second": [4.2, 4.2, 4.1], "the_whole_molecule": {"vibrations": "estimated", "entropy_of_adsorption_J_per_mol_K_at_250_C_and_1_bar": -162, "desorption": {"log10_prefactor_per_second_at_250_C": 16.4, "arrhenius_activation_energy_eV_at_250_C": {"r²SCAN+rVV10": 0.36, "optB88-vdW": 0.54, "HSE06-D3(BJ)": 0.41, "ωB97M-V": 0.37}, "log10_rate_constant_per_second": {"r²SCAN+rVV10": [12.1, 13.0, "at once"], "rev-vdW-DF2": [12.3, "at once", "at once"], "optB88-vdW": [10.0, 11.2, 12.1], "HSE06-D3(BJ)": [11.5, 12.5, 13.1], "ωB97M-V": [12.0, 12.9, "at once"], "spread": [2.3, null, null]}}, "log10_share_of_sites_taken_if_it_did_not_react": {"r²SCAN+rVV10": [-7.9, -8.8, -9.4], "rev-vdW-DF2": [-8.2, -9.0, -9.5], "optB88-vdW": [-5.8, -7.1, -7.9], "HSE06-D3(BJ)": [-7.3, -8.3, -9.0], "ωB97M-V": [-7.8, -8.7, -9.3], "spread": [2.4, 1.9, 1.6]}}, "reactions": [{"equation": "Mo(CO)₆ → Mo(CO)₅* + CO"}, {"equation": "[C₅H₁₃O₂Si]* + Mo(CO)₆ → [C₅H₁₃O₂Si]Mo(CO)₅* + CO, where the inhibitor's group is in square brackets", "vibrations": "estimated", "over_its_transition_state_from_the_bound_molecule": {"log10_prefactor_per_second_at_250_C": 12.4, "arrhenius_activation_energy_eV_at_250_C": {"r²SCAN+rVV10": 1.54, "rev-vdW-DF2": 1.7, "optB88-vdW": 1.58, "HSE06-D3(BJ)": 1.67, "ωB97M-V": 1.42}, "log10_rate_constant_per_second": {"r²SCAN+rVV10": [-6.0, -2.4, -0.1], "rev-vdW-DF2": [-7.9, -4.0, -1.3], "optB88-vdW": [-6.4, -2.8, -0.3], "HSE06-D3(BJ)": [-7.5, -3.7, -1.1], "ωB97M-V": [-4.4, -1.2, 1.0], "spread": [3.5, 2.8, 2.3]}}, "log10_reverse_rate_constant_per_second": {"r²SCAN+rVV10": [7.2, 8.1, 8.8], "rev-vdW-DF2": [7.1, 8.1, 8.7], "optB88-vdW": [7.0, 8.0, 8.7], "HSE06-D3(BJ)": [6.6, 7.7, 8.4], "ωB97M-V": [6.4, 7.5, 8.2], "spread": [0.8, 0.6, 0.6]}, "desorption_of_its_by_product": "at once", "log10_chance_that_a_colliding_molecule_reacts_before_it_leaves": {"r²SCAN+rVV10": [-18.1, -15.4, -13.6], "rev-vdW-DF2": [-20.2, -17.1, -15.0], "optB88-vdW": [-16.4, -14.0, -12.4], "HSE06-D3(BJ)": [-19.0, -16.2, -14.2], "ωB97M-V": [-16.4, -14.1, -12.5], "spread": [3.8, 3.1, 2.6]}, "log10_rate_per_site_per_second_if_it_were_the_only_reaction": {"r²SCAN+rVV10": [-13.9, -11.3, -9.4], "rev-vdW-DF2": [-16.0, -13.0, -10.9], "optB88-vdW": [-12.2, -9.9, -8.3], "HSE06-D3(BJ)": [-14.8, -12.0, -10.1], "ωB97M-V": [-12.2, -9.9, -8.3], "spread": [3.8, 3.1, 2.6]}}]}, "notes_on_the_results": {"doubts": ["D3's coefficients for Mo switch near these structures, by a step of about 0.08 eV for each such atom, so HSE06-D3(BJ)'s values are less sure."]}}, "on_the_layer_with_one_molecule_missing": {"the_layer_alone": {"room_above_the_roomiest_site_Å": 3.2, "gap_eV": {"r²SCAN+rVV10": 5.48, "HSE06-D3(BJ)": 6.57}, "band_edges_from_the_vacuum_eV": {"r²SCAN+rVV10": {"highest_filled": -6.61, "lowest_empty": -1.13}, "HSE06-D3(BJ)": {"highest_filled": -7.44, "lowest_empty": -0.87}}, "dipole_e_Å": 0.13}, "binding": {"value": {"quantity": "adsorption energy of the whole precursor, which is negative where it binds", "eV": {"r²SCAN+rVV10": -0.74, "HSE06-D3(BJ)": -0.75, "optB88-vdW": -0.93, "rev-vdW-DF2": -0.56, "ωB97M-V": -0.76}, "agreement": "The slab's 5 methods with dispersion agree on the sign, and span 0.37 eV, or 50% of r²SCAN+rVV10's value."}, "held_by": "no bond or hydrogen bond, going by distances", "shortest_distances_Å": {"its C to the face's O": 2.87}, "height_of_its_Mo_above_the_undisturbed_layer's_highest_heavy_atom_Å": -0.8, "bader_charge_of_the_bound_molecule_e": -0.04}, "reactions": [{"sort": "loss of its CO to the gas", "equation": "Mo(CO)₆ → Mo(CO)₅* + CO", "outcome": "DFT converged a saddle, which in the learned potential leads from the whole precursor to the products. On the way in between the inhibitors, the potential found no hump that lay above both its own top of the reaction and a level 1.1 eV under the gas.", "doubts": ["Its by-product was started where a simple model of dispersion holds it well, so it may bind more strongly elsewhere on the surface."], "values": [{"quantity": "energy of the saddle, from the layer and the gas apart", "eV": {"r²SCAN+rVV10": 0.44, "HSE06-D3(BJ)": 0.53, "optB88-vdW": 0.24, "rev-vdW-DF2": 0.68, "ωB97M-V": 0.39}, "agreement": "The slab's 5 methods with dispersion agree on the sign, and span 0.44 eV, or 100% of r²SCAN+rVV10's value."}, {"quantity": "barrier, from the bound precursor to the saddle", "eV": {"r²SCAN+rVV10": 1.18, "HSE06-D3(BJ)": 1.28, "optB88-vdW": 1.17, "rev-vdW-DF2": 1.25, "ωB97M-V": 1.16}, "agreement": "The slab's 5 methods with dispersion span 0.12 eV, or 10% of r²SCAN+rVV10's value."}, {"quantity": "that top less the same reaction's on the clean face, each from its own reactants apart, in its own cell and at its own best site, which needn't be the same one", "eV": {"r²SCAN+rVV10": 0.07, "HSE06-D3(BJ)": 0.28, "optB88-vdW": 0.1, "rev-vdW-DF2": 0.16, "ωB97M-V": 0.18}, "agreement": "The slab's 5 methods with dispersion agree on the sign, and span 0.21 eV, about a value near zero."}, {"quantity": "reaction energy with all the products on the surface, from the layer and the gas apart", "eV": {"r²SCAN+rVV10": 0.0, "HSE06-D3(BJ)": 0.01, "optB88-vdW": -0.24, "rev-vdW-DF2": 0.2, "ωB97M-V": -0.17}, "agreement": "The slab's 5 methods with dispersion disagree on the sign, and span 0.44 eV."}, {"quantity": "reaction energy with its last product in the gas, from the layer and the gas apart", "eV": {"r²SCAN+rVV10": 0.14, "HSE06-D3(BJ)": 0.16, "optB88-vdW": -0.04, "rev-vdW-DF2": 0.34, "ωB97M-V": -0.01}, "agreement": "The slab's 5 methods with dispersion disagree on the sign, and span 0.38 eV, or 271% of r²SCAN+rVV10's value."}], "states": [{"state": "the reaction's top", "energy_eV": 0.44, "lengths_Å": {"Mo162–O96": 2.71, "Mo162–C163": 2.8}, "height_of_its_Mo_above_the_undisturbed_layer's_highest_heavy_atom_Å": -1.8, "bonded_neighbours_Å": {"O96": "H97 0.99, Si74 1.62", "Mo162": "C173 1.93, C169 2.04, C165 2.05, C171 2.05, C167 2.06", "C163": "O164 1.13"}, "bader_charges_e": {"O96": -1.49, "Mo162": 1.47, "C163": 1.13}, "gap_eV": {"r²SCAN+rVV10": 2.62, "HSE06-D3(BJ)": 3.34}, "dipole_e_Å": -0.39}, {"state": "the products on the surface", "energy_eV": 0.0, "lengths_Å": {"Mo162–O96": 2.35, "Mo162–C163": 4.95}, "height_of_its_Mo_above_the_undisturbed_layer's_highest_heavy_atom_Å": -2.3, "bonded_neighbours_Å": {"O96": "H97 0.99, Si74 1.63, Mo162 2.35", "Mo162": "C173 1.95, C165 2.04, C169 2.04, C171 2.05, C167 2.05, O96 2.35", "C163": "O164 1.13"}, "bader_charges_e": {"O96": -1.48, "Mo162": 1.47, "C163": 1.2}, "gap_eV": {"r²SCAN+rVV10": 2.87, "HSE06-D3(BJ)": 3.6}, "dipole_e_Å": -0.38}, {"state": "the surface without what leaves", "energy_eV": 0.14, "lengths_Å": {"Mo162–O96": 2.35}, "height_of_its_Mo_above_the_undisturbed_layer's_highest_heavy_atom_Å": -2.3, "bonded_neighbours_Å": {"O96": "H97 0.99, Si74 1.63, Mo162 2.35", "Mo162": "C173 1.95, C165 2.04, C169 2.04, C171 2.05, C167 2.05, O96 2.35"}, "bader_charges_e": {"O96": -1.48, "Mo162": 1.47}, "gap_eV": {"r²SCAN+rVV10": 2.86, "HSE06-D3(BJ)": 3.6}, "dipole_e_Å": -0.4}], "positions_Å": {"the reaction's top": "Si74 7.36 1.93 14.84; O96 7.19 2.93 16.11; H97 7.28 3.90 15.95; Mo162 5.65 2.74 18.32; C163 7.68 0.85 17.95; O164 8.33 0.12 18.53; C165 6.55 4.54 18.72; O166 6.95 5.57 19.00; C167 4.66 3.71 16.80; O168 4.09 4.32 16.02; C169 6.48 2.02 20.05; O170 6.84 1.70 21.09; C171 4.52 1.06 17.99; O172 3.79 0.19 17.88; C173 4.23 3.24 19.54; O174 3.40 3.51 20.30"}}, {"sort": "an attack at a lone pair of the inhibitor's O", "equation": "[C₅H₁₃O₂Si]* + Mo(CO)₆ → [C₅H₁₃O₂Si]Mo(CO)₅* + CO", "outcome": "DFT converged a saddle, which in the learned potential leads from the whole precursor to the products. On the way in between the inhibitors, the potential found no hump that lay above both its own top of the reaction and a level 1.1 eV under the gas.", "values": [{"quantity": "energy of the saddle, from the layer and the gas apart", "eV": {"r²SCAN+rVV10": 0.88, "HSE06-D3(BJ)": 0.94, "optB88-vdW": 0.68, "rev-vdW-DF2": 0.99, "ωB97M-V": 0.81}, "agreement": "The slab's 5 methods with dispersion agree on the sign, and span 0.31 eV, or 35% of r²SCAN+rVV10's value."}, {"quantity": "barrier, from the bound precursor to the saddle", "eV": {"r²SCAN+rVV10": 1.62, "HSE06-D3(BJ)": 1.69, "optB88-vdW": 1.61, "rev-vdW-DF2": 1.55, "ωB97M-V": 1.58}, "agreement": "The slab's 5 methods with dispersion span 0.14 eV, or 9% of r²SCAN+rVV10's value."}, {"quantity": "reaction energy with all the products on the surface, from the layer and the gas apart", "eV": {"r²SCAN+rVV10": 0.41, "HSE06-D3(BJ)": 0.47, "optB88-vdW": 0.22, "rev-vdW-DF2": 0.55, "ωB97M-V": 0.24}, "agreement": "The slab's 5 methods with dispersion agree on the sign, and span 0.33 eV, or 80% of r²SCAN+rVV10's value."}, {"quantity": "reaction energy with its last product in the gas, from the layer and the gas apart", "eV": {"r²SCAN+rVV10": 0.6, "HSE06-D3(BJ)": 0.6, "optB88-vdW": 0.45, "rev-vdW-DF2": 0.7, "ωB97M-V": 0.42}, "agreement": "The slab's 5 methods with dispersion agree on the sign, and span 0.28 eV, or 47% of r²SCAN+rVV10's value."}], "states": [{"state": "the reaction's top", "energy_eV": 0.88, "lengths_Å": {"Mo162–O158": 2.77, "Mo162–C163": 2.83}, "height_of_its_Mo_above_the_undisturbed_layer's_highest_heavy_atom_Å": 0.9, "bonded_neighbours_Å": {"O158": "C157 1.43, Si141 1.64", "Mo162": "C173 1.93, C171 2.04, C167 2.04, C169 2.05, C165 2.06", "C163": "O164 1.13"}, "bader_charges_e": {"O158": -1.42, "Mo162": 1.45, "C163": 1.13}, "gap_eV": {"r²SCAN+rVV10": 2.52, "HSE06-D3(BJ)": 3.23}, "dipole_e_Å": -1.02}, {"state": "the products on the surface", "energy_eV": 0.41, "lengths_Å": {"Mo162–O158": 2.36, "Mo162–C163": 5.12}, "height_of_its_Mo_above_the_undisturbed_layer's_highest_heavy_atom_Å": 0.6, "bonded_neighbours_Å": {"O158": "C157 1.45, Si141 1.66, Mo162 2.36", "Mo162": "C173 1.96, C167 2.04, C169 2.04, C171 2.04, C165 2.05, O158 2.36", "C163": "O164 1.13"}, "bader_charges_e": {"O158": -1.42, "Mo162": 1.45, "C163": 1.21}, "gap_eV": {"r²SCAN+rVV10": 2.86, "HSE06-D3(BJ)": 3.58}, "dipole_e_Å": -1.12}, {"state": "the surface without what leaves", "energy_eV": 0.6, "lengths_Å": {"Mo162–O158": 2.37}, "height_of_its_Mo_above_the_undisturbed_layer's_highest_heavy_atom_Å": 0.6, "bonded_neighbours_Å": {"O158": "C157 1.45, Si141 1.66, Mo162 2.37", "Mo162": "C173 1.96, C169 2.03, C165 2.04, C167 2.05, C171 2.05, O158 2.37"}, "bader_charges_e": {"O158": -1.42, "Mo162": 1.45}, "gap_eV": {"r²SCAN+rVV10": 2.86, "HSE06-D3(BJ)": 3.58}, "dipole_e_Å": -1.16}]}], "rates": {"celsius": [150, 250, 350], "gas_pressure_Pa": 10, "log10_collisions_with_a_site_per_second": [4.2, 4.2, 4.1], "the_whole_molecule": {"vibrations": "estimated", "entropy_of_adsorption_J_per_mol_K_at_250_C_and_1_bar": -162, "desorption": {"log10_prefactor_per_second_at_250_C": 16.4, "arrhenius_activation_energy_eV_at_250_C": {"r²SCAN+rVV10": 0.62, "rev-vdW-DF2": 0.45, "optB88-vdW": 0.81, "HSE06-D3(BJ)": 0.63, "ωB97M-V": 0.65}, "log10_rate_constant_per_second": {"r²SCAN+rVV10": [9.0, 10.4, 11.4], "rev-vdW-DF2": [11.0, 12.1, 12.8], "optB88-vdW": [6.7, 8.6, 9.8], "HSE06-D3(BJ)": [8.8, 10.3, 11.3], "ωB97M-V": [8.7, 10.2, 11.2], "spread": [4.3, 3.5, 3.0]}}, "log10_share_of_sites_taken_if_it_did_not_react": {"r²SCAN+rVV10": [-4.8, -6.3, -7.3], "rev-vdW-DF2": [-6.8, -7.9, -8.6], "optB88-vdW": [-2.5, -4.4, -5.7], "HSE06-D3(BJ)": [-4.7, -6.2, -7.2], "ωB97M-V": [-4.5, -6.0, -7.0], "spread": [4.3, 3.5, 2.9]}}, "reactions": [{"equation": "Mo(CO)₆ → Mo(CO)₅* + CO", "vibrations": "calculated and estimated", "over_its_transition_state_from_the_bound_molecule": {"log10_prefactor_per_second_at_250_C": 11.7, "arrhenius_activation_energy_eV_at_250_C": {"r²SCAN+rVV10": 1.16, "rev-vdW-DF2": 1.23, "optB88-vdW": 1.15, "HSE06-D3(BJ)": 1.26, "ωB97M-V": 1.14}, "log10_rate_constant_per_second": {"r²SCAN+rVV10": [-2.1, 0.5, 2.3], "rev-vdW-DF2": [-3.0, -0.2, 1.7], "optB88-vdW": [-2.0, 0.6, 2.4], "HSE06-D3(BJ)": [-3.3, -0.4, 1.5], "ωB97M-V": [-1.9, 0.7, 2.5], "spread": [1.4, 1.1, 1.0]}}, "log10_reverse_rate_constant_per_second": {"r²SCAN+rVV10": [6.5, 7.5, 8.2], "rev-vdW-DF2": [6.1, 7.2, 7.9], "optB88-vdW": [6.1, 7.2, 7.9], "HSE06-D3(BJ)": [5.6, 6.7, 7.5], "ωB97M-V": [5.2, 6.4, 7.3], "spread": [1.3, 1.1, 0.9]}, "desorption_of_its_by_product": "at once", "log10_chance_that_a_colliding_molecule_reacts_before_it_leaves": {"r²SCAN+rVV10": [-11.1, -9.9, -9.0], "rev-vdW-DF2": [-14.0, -12.2, -11.0], "optB88-vdW": [-8.7, -7.9, -7.4], "HSE06-D3(BJ)": [-12.2, -10.8, -9.8], "ωB97M-V": [-10.5, -9.4, -8.7], "spread": [5.3, 4.3, 3.6]}, "log10_rate_per_site_per_second_if_it_were_the_only_reaction": {"r²SCAN+rVV10": [-6.9, -5.7, -4.9], "rev-vdW-DF2": [-9.8, -8.1, -6.9], "optB88-vdW": [-4.5, -3.8, -3.3], "HSE06-D3(BJ)": [-8.0, -6.6, -5.7], "ωB97M-V": [-6.3, -5.3, -4.5], "spread": [5.3, 4.3, 3.6]}}, {"equation": "[C₅H₁₃O₂Si]* + Mo(CO)₆ → [C₅H₁₃O₂Si]Mo(CO)₅* + CO, where the inhibitor's group is in square brackets", "vibrations": "estimated", "over_its_transition_state_from_the_bound_molecule": {"log10_prefactor_per_second_at_250_C": 12.5, "log10_rate_constant_per_second": {"r²SCAN+rVV10": [-6.5, -2.9, -0.4], "rev-vdW-DF2": [-5.7, -2.2, 0.1], "optB88-vdW": [-6.4, -2.8, -0.3], "HSE06-D3(BJ)": [-7.3, -3.6, -1.0], "ωB97M-V": [-6.0, -2.5, -0.1], "spread": [1.6, 1.4, 1.1]}}, "log10_rate_per_site_per_second_if_it_were_the_only_reaction": {"r²SCAN+rVV10": [-11.3, -9.1, -7.6], "rev-vdW-DF2": [-12.5, -10.2, -8.5], "optB88-vdW": [-8.9, -7.2, -6.0], "HSE06-D3(BJ)": [-12.0, -9.7, -8.1], "ωB97M-V": [-10.5, -8.5, -7.1], "spread": [3.6, 3.0, 2.5]}}]}}, "run_times": ["annealing of the layer with the learned potential PET-MAD and D3(BJ), 2 runs (161 to 181 atoms): 995 to 1,397 s each on 16 vCPUs (AMD EPYC, Intel Xeon).", "search for the precursor's poses on the layer with the learned potential PET-MAD and D3(BJ), 2 runs (174 to 194 atoms): 1,190 to 1,191 s each on 16 vCPUs (AMD EPYC).", "search for the precursor's reaction in the layer with the learned potential PET-MAD and D3(BJ), 4 runs (174 to 194 atoms): 2,496 to 4,701 s each on 16 vCPUs (AMD EPYC, Intel Xeon).", "r²SCAN+rVV10 relaxation of a molecule in the DFT code, with the learned potential PET-MAD choosing the steps, 2 runs (2 to 13 atoms): 14 to 85 s each on 8 vCPUs (AMD EPYC).", "r²SCAN+rVV10 single point of a molecule in the DFT code, with a search for lower electronic states, 2 runs (2 to 13 atoms): 18 to 46 s each on 8 vCPUs (AMD EPYC).", "r²SCAN+rVV10 relaxation, with the learned potential PET-MAD choosing the steps, 25 runs (161 to 194 atoms): 30 to 464 s each on 16 vCPUs (AMD EPYC, Intel Xeon).", "anneals by molecular dynamics, and relaxations with a learned potential, and not DFT, 5 runs (174 to 194 atoms): 54 to 169 s each on one shared H100.", "r²SCAN+rVV10 single point, with a search for lower electronic states, 16 runs (161 to 194 atoms): 83 to 264 s each on 16 vCPUs (AMD EPYC, Intel Xeon).", "r²SCAN+rVV10 held relaxation, with the learned potential PET-MAD choosing the steps (194 atoms): 131 s on 16 vCPUs (AMD EPYC).", "r²SCAN+rVV10 search for a saddle in the DFT code, with the learned potential PET-MAD choosing the steps, 6 runs (174 to 194 atoms): 173 to 394 s each on 16 vCPUs (AMD EPYC, Intel Xeon).", "rev-vdW-DF2 single point, with a search for lower electronic states, 4 runs (161 to 194 atoms): 43 to 197 s each on 16 vCPUs (AMD EPYC, Intel Xeon).", "optB88-vdW single point, with a search for lower electronic states, 4 runs (161 to 194 atoms): 45 to 80 s each on 16 vCPUs (AMD EPYC).", "HSE06-D3(BJ) single point, with a search for lower electronic states, 2 runs (161 to 181 atoms): 15 to 22 s each on one H200.", "ωB97M-V single point, with a search for lower electronic states, 2 runs (161 to 181 atoms): 35 to 40 s each on one H200.", "rev-vdW-DF2 single point of a molecule in the DFT code, with a search for lower electronic states, 2 runs (2 to 13 atoms): 12 to 25 s each on 8 vCPUs (AMD EPYC).", "optB88-vdW single point of a molecule in the DFT code, with a search for lower electronic states, 2 runs (2 to 13 atoms): 10 to 25 s each on 8 vCPUs (AMD EPYC).", "HSE06-D3(BJ) single point of a molecule in the DFT code, with a search for lower electronic states (13 atoms): 9 s on one H200.", "ωB97M-V single point of a molecule in the DFT code, with a search for lower electronic states (13 atoms): 17 s on one H200.", "HSE06-D3(BJ) single point of a molecule in the DFT code, with a search for lower electronic states (2 atoms): 11 s on 8 vCPUs (AMD EPYC).", "ωB97M-V single point of a molecule in the DFT code, with a search for lower electronic states (2 atoms): 28 s on 8 vCPUs (AMD EPYC).", "rev-vdW-DF2 single points on 5 structures in the DFT code, with a search for lower electronic states (194 atoms): 495 s on 16 vCPUs (AMD EPYC).", "optB88-vdW single points on 5 structures in the DFT code, with a search for lower electronic states (194 atoms): 385 s on 16 vCPUs (AMD EPYC).", "HSE06-D3(BJ) single points on 5 structures in the DFT code, with a search for lower electronic states (194 atoms): 89 s on one H200.", "ωB97M-V single points on 5 structures in the DFT code, with a search for lower electronic states (194 atoms): 204 s on one H200.", "rev-vdW-DF2 single points on 7 structures in the DFT code, with a search for lower electronic states (174 atoms): 669 s on 16 vCPUs (AMD EPYC).", "optB88-vdW single points on 7 structures in the DFT code, with a search for lower electronic states (174 atoms): 636 s on 16 vCPUs (AMD EPYC).", "HSE06-D3(BJ) single points on 7 structures in the DFT code, with a search for lower electronic states (174 atoms): 109 s on one H200.", "ωB97M-V single points on 7 structures in the DFT code, with a search for lower electronic states (174 atoms): 298 s on one H200.", "r²SCAN+rVV10 force constants by finite differences in the DFT code (174 atoms): 4,431 s on 16 vCPUs (Intel Xeon).", "r²SCAN+rVV10 force constants by finite differences in the DFT code (13 atoms): 432 s on 8 vCPUs (AMD EPYC).", "HSE06-D3(BJ) single point, with a search for lower electronic states, 2 runs (174 to 194 atoms): 271 to 348 s each on 16 vCPUs (AMD EPYC).", "ωB97M-V single point, with a search for lower electronic states, 2 runs (174 to 194 atoms): 1,862 to 1,873 s each on 16 vCPUs (Intel Xeon)."]}